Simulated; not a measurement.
{"formula": "ScPtAs", "space_group": "F-43m", "property": "band gap", "method": {"name": "HSE06, without phonons or spin–orbit coupling, but for the values that name the coupling", "program": "dft", "known_error": "In our tests HSE06 closed several narrow gaps, of up to 0.3 eV, and an optical one of 0.75 eV. A zero can also be false where the real crystal has a lower symmetry."}, "caution": "The crystal's structure or ground state is in some doubt; see the notes after the results.", "structure": {"cell": {"a": 6.131}, "sites": [["Sc", "4a", 0, 0, 0], ["Pt", "4c", 0.25, 0.25, 0.25], ["As", "4b", 0.5, 0.5, 0.5]], "relaxed_in": "r²SCAN", "starting_structure": "a calculated one from the Alexandria database"}, "values": {"band_gap_eV": 0.0, "band_gap_with_spin_orbit_eV": 0.0}, "ground_state": {"method": "r²SCAN", "program": "dft", "energy_above_hull_meV_per_atom": 16, "band_gap_eV": 0.0, "band_gap_with_spin_orbit_eV": 0.0, "magnetic_order": "none"}, "notes_on_the_results": {"notes": ["The bands touch, cross or nearly do, so any gap is under 0.05 eV.", "The band edges aren't followed once the gap has closed, so how far the bands overlap or have crossed is unknown.", "When HSE06 is made self-consistent with spin–orbit coupling, any gap is still under 0.05 eV.", "The remaining notes are on the crystal's structure and ground state.", "Learned potentials relaxed some other structures of this formula and put them higher, and DFT didn't calculate them, so one may still be lower.", "The ground state's bands, in r²SCAN, touch or overlap only slightly, and that functional can close a real gap."]}, "run_times": {"this_property": ["HSE06 single point with band energies (3 atoms, 6×6×6 k-mesh, bands at 1 k-point): 12 s on 16 vCPUs (AMD EPYC).", "HSE06+SOC single point (3 atoms, 6×6×6 k-mesh): 32 s on 16 vCPUs (AMD EPYC).", "Together these used 12 vCPU-minutes."]}}